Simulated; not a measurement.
{"material": "amorphous Ge₆₂Nb₂₆Hf₁₂ oxide", "family": "optical oxide films and glasses", "design": {"base": "Ge", "second": "Nb", "second_percent": 26, "third": "Hf", "third_percent": 12, "fourth": null, "fourth_percent": 0}, "nominal_atomic_percent": {"Ge": 19.81, "Hf": 3.83, "Nb": 8.31, "O": 68.05}, "method": "One cell of this glass, which learned potentials quenched from the melt and DFT then relaxed. One cell's values scatter about the glass's. Springs kept the hot anions from pairing. So fast a quench leaves more disorder than a real glass has, and the composition may really crystallise or unmix. VASP then calculated the cells in r²SCAN+rVV10 at one k-point, without spin. A cell counts as relaxed if no force is over 0.15 eV/Å. A learned potential proposes how the ions follow a strain or a field, and directions in which it slides are pinned. That can leave one cell's modulus a fifth too high. The moduli are Voigt's averages, an upper bound. Neighbours are counted within 1.32 times the cation's usual distance to its three nearest anions, and their means are over the cations. The mean bond length averages each kind of bond's median. The formation energy is from the elements' crystals and molecules, whose runs had their own cutoff and k-meshes, with no correction. The electrons' responses are plain r²SCAN's. The spectrum is of independent electrons on a finer mesh, with the empty bands raised by HSE06's shift. Tauc's line is fitted where α is 30,000 to 200,000 per cm, and no gap is given where it ends well below the cells' lowest transitions. The index is at 633 nm, from ε∞ in a finite field, with that spectrum's dispersion.", "check_against_measurements": {"summary": "Against measurements on dense films and bulk glasses of oxides and oxynitrides, this method's mean error, and its root-mean-square error in a change, were: density 1% low and 5% (45 cases); Young's modulus 18% low and 21% (29 cases); index 1% high and 3% (34 cases); dielectric constant κ 3% low and 37% (76 cases); Tauc gap 13% low and 23% (31 cases, and 1 with no value). Over amorphous materials of all sorts, they were 1% high and 2% for 50 bond lengths, and 1% high and 13% for 53 coordination numbers. No formation energy or thermal conductivity was compared.", "properties": {"density": {"bar": "met", "least_change_taken_as_resolved": "12%"}, "Young's modulus": {"bar": "missed, with an error in a change of 21% (23% among films), against a bar of 11% and 64% for predicting no change", "least_change_taken_as_resolved": "26%"}, "refractive index": {"bar": "missed, with an error in a change of 4.1% among films, against a bar of 3.5% and 19% for predicting no change", "least_change_taken_as_resolved": "7%"}, "dielectric constant κ": {"bar": "missed, with an error in a change of 37% (45% among films), against a bar of 15% and 90% for predicting no change", "least_change_taken_as_resolved": "57%"}, "Tauc gap": {"bar": "missed, with an error in a change of 23%, against a bar of 9% and 39% for predicting no change", "least_change_taken_as_resolved": "26%"}, "mean bond length": {"bar": "missed, with an error in a change of 2.7% among films, against a bar of 2% and 22% for predicting no change", "least_change_taken_as_resolved": "4%"}, "mean coordination number": {"bar": "missed, with an error in a change of 13% (15% among films), against a bar of 10% and 69% for predicting no change", "least_change_taken_as_resolved": "17%"}}}, "atoms_in_the_cell": {"Ge": 19, "Hf": 4, "Nb": 8, "O": 66}, "density_g_per_cm3": 4.071, "youngs_modulus_gpa": 46.512, "mean_coordination": 4.581, "mean_bond_length_angstrom": 1.858, "formation_energy_ev_per_atom": -2.251, "bulk_modulus_gpa": 32.179, "shear_modulus_gpa": 18.47, "failures": [], "structure_from_the_learned_potential": {"cubic_cell_side_angstrom": 11.728, "positions_angstrom": {"Ge": [[5.451, 1.708, 10.329], [3.096, 5.053, 10.267], [6.062, 8.727, 0.389], [7.208, 7.281, 4.794], [0.605, 0.951, 1.354], [8.336, 6.995, 1.807], [7.682, 3.844, 9.866], [5.385, 1.846, 1.661], [10.352, 5.313, 3.73], [1.631, 7.579, 11.486], [1.488, 4.877, 4.807], [4.523, 0.674, 5.143], [0.7, 3.53, 7.494], [9.572, 4.148, 6.623], [7.905, 3.881, 2.22], [0.499, 3.261, 10.838], [2.621, 2.266, 3.347], [0.838, 7.114, 2.719], [10.077, 5.436, 11.418]], "Hf": [[8.844, 0.593, 2.049], [4.015, 2.545, 7.714], [5.254, 5.404, 1.133], [4.201, 7.226, 4.19]], "Nb": [[6.278, 10.333, 3.109], [10.507, 8.206, 9.854], [7.471, 2.122, 4.963], [7.809, 6.575, 8.033], [7.981, 10.778, 10.408], [4.596, 5.731, 7.132], [7.619, 1.315, 8.105], [2.616, 9.72, 1.997]], "O": [[3.501, 9.028, 3.493], [6.504, 9.545, 10.662], [3.807, 2.477, 2.105], [8.455, 7.056, 3.571], [9.461, 9.671, 10.617], [9.492, 4.785, 2.325], [9.689, 6.888, 0.704], [0.382, 8.609, 10.949], [11.061, 4.066, 0.14], [8.734, 1.265, 3.995], [6.095, 8.479, 3.996], [2.682, 3.655, 4.432], [6.114, 3.483, 1.729], [8.003, 7.502, 6.312], [9.292, 5.358, 7.833], [8.504, 7.595, 9.318], [1.877, 11.397, 1.545], [0.594, 1.612, 11.45], [8.049, 10.559, 3.078], [8.64, 11.52, 8.771], [8.216, 3.034, 6.525], [1.071, 2.124, 2.573], [10.86, 6.293, 10.132], [6.067, 2.36, 8.21], [6.364, 0.612, 2.47], [5.819, 6.237, 5.08], [1.941, 6.469, 3.988], [5.192, 9.847, 1.523], [8.69, 2.642, 9.075], [10.94, 3.082, 6.674], [5.844, 6.946, 7.777], [8.496, 4.798, 11.086], [7.358, 0.686, 6.364], [2.047, 3.973, 11.105], [5.366, 7.185, 0.237], [4.233, 6.074, 2.646], [1.044, 8.865, 2.531], [4.187, 0.788, 6.805], [2.046, 2.505, 7.351], [3.545, 4.829, 8.571], [4.864, 4.051, 6.511], [8.165, 11.702, 0.228], [3.465, 6.678, 6.008], [2.457, 6.691, 10.253], [7.563, 3.735, 3.941], [4.479, 4.771, 11.224], [3.041, 0.776, 4.185], [2.854, 8.687, 0.486], [5.042, 1.032, 0.174], [7.515, 8.493, 1.39], [9.539, 5.218, 5.242], [10.997, 8.586, 8.27], [6.903, 5.027, 8.839], [1.19, 6.505, 1.114], [10.775, 0.327, 1.763], [5.345, 10.948, 4.614], [0.124, 3.597, 9.156], [6.507, 0.435, 9.643], [8.542, 2.439, 1.491], [3.908, 2.064, 9.624], [6.518, 3.009, 10.848], [7.242, 5.59, 1.643], [1.157, 5.002, 6.523], [0.11, 4.395, 3.86], [5.581, 1.985, 4.647], [10.978, 6.925, 3.345]]}}, "structure_relaxed_by_dft": {"cubic_cell_side_angstrom": 11.666, "positions_angstrom": {"Ge": [[5.422, 1.707, 10.219], [3.107, 4.968, 10.161], [5.936, 8.674, 0.361], [7.163, 7.235, 4.817], [0.605, 0.925, 1.346], [8.254, 7.018, 1.824], [7.645, 3.823, 9.874], [5.355, 1.811, 1.613], [10.301, 5.332, 3.718], [1.669, 7.526, 11.377], [1.496, 4.893, 4.79], [4.517, 0.649, 5.089], [0.69, 3.507, 7.443], [9.512, 4.144, 6.619], [7.87, 3.888, 2.202], [0.493, 3.246, 10.795], [2.607, 2.263, 3.324], [0.846, 7.122, 2.657], [10.027, 5.442, 11.419]], "Hf": [[8.796, 0.567, 2.08], [3.983, 2.537, 7.678], [5.213, 5.333, 1.106], [4.146, 7.179, 4.171]], "Nb": [[6.276, 10.239, 3.067], [10.47, 8.183, 9.795], [7.384, 2.174, 4.946], [7.765, 6.565, 8.062], [7.938, 10.73, 10.361], [4.648, 5.648, 7.028], [7.6, 1.323, 8.078], [2.718, 9.694, 1.93]], "O": [[3.474, 8.975, 3.491], [6.465, 9.492, 10.6], [3.771, 2.449, 2.049], [8.412, 7.042, 3.586], [9.441, 9.659, 10.559], [9.449, 4.809, 2.296], [9.598, 6.937, 0.705], [0.443, 8.583, 10.822], [11.022, 4.067, 0.182], [8.637, 1.279, 4.008], [6.034, 8.404, 4.012], [2.693, 3.666, 4.402], [6.083, 3.453, 1.74], [7.961, 7.48, 6.333], [9.254, 5.361, 7.83], [8.436, 7.561, 9.38], [1.899, 11.338, 1.49], [0.543, 1.582, 11.375], [8.046, 10.475, 3.121], [8.631, 11.496, 8.716], [8.139, 3.041, 6.531], [1.047, 2.118, 2.559], [10.808, 6.267, 10.105], [6.026, 2.372, 8.345], [6.322, 0.526, 2.394], [5.78, 6.166, 5.107], [1.944, 6.469, 3.939], [5.054, 9.783, 1.502], [8.679, 2.664, 9.048], [10.857, 3.042, 6.642], [5.798, 6.915, 7.753], [8.445, 4.777, 11.112], [7.187, 0.743, 6.351], [2.053, 3.934, 11.065], [5.336, 7.098, 0.162], [4.219, 6.069, 2.6], [1.103, 8.846, 2.411], [4.227, 0.792, 6.76], [2.029, 2.476, 7.244], [3.544, 4.729, 8.455], [4.958, 3.934, 6.465], [8.109, 11.625, 0.255], [3.41, 6.51, 5.957], [2.475, 6.612, 10.139], [7.514, 3.78, 3.932], [4.508, 4.683, 11.099], [3.018, 0.758, 4.152], [2.904, 8.612, 0.431], [5.02, 0.989, 0.129], [7.343, 8.504, 1.472], [9.476, 5.212, 5.23], [10.891, 8.521, 8.178], [6.856, 5.008, 8.843], [1.182, 6.457, 1.062], [10.72, 0.287, 1.781], [5.346, 10.858, 4.571], [0.138, 3.6, 9.109], [6.489, 0.385, 9.572], [8.524, 2.421, 1.527], [3.826, 2.042, 9.589], [6.53, 2.934, 10.872], [7.171, 5.598, 1.666], [1.103, 5.004, 6.501], [0.114, 4.394, 3.84], [5.526, 1.962, 4.487], [10.927, 6.943, 3.317]]}}, "run_times": ["melt and quench on the learned potential PET-MAD-S 1.6 (with VASP's single points, to correct its pressure), 6 runs (97 to 100 atoms): 9,484 to 16,472 s each on 4 vCPUs (AMD EPYC).", "r²SCAN+rVV10 relaxation in VASP, 6 runs (97 to 100 atoms): 429 to 3,405 s each on 16 vCPUs (AMD EPYC, Intel Xeon).", "r²SCAN response to a field in VASP, 4 runs (97 to 100 atoms): 1,697 to 5,860 s each on 16 vCPUs (AMD EPYC, Intel Xeon).", "r²SCAN response to a field in VASP (again, by damped steps, as the Born charges had missed their sum rule), 2 runs (97 to 100 atoms): 2,999 to 5,361 s each on 16 vCPUs (AMD EPYC, Intel Xeon).", "r²SCAN+rVV10 force constants in VASP, 4 runs (97 to 100 atoms): 1,325 to 2,080 s each on 16 vCPUs (AMD EPYC, Intel Xeon).", "r²SCAN+rVV10 elastic constants in VASP, 5 runs (97 to 100 atoms): 2,374 to 3,619 s each on 16 vCPUs (AMD EPYC, Intel Xeon).", "HSE06 levels in VASP, 4 runs (97 to 100 atoms): 285 to 504 s each on 16 vCPUs (AMD EPYC, Intel Xeon).", "r²SCAN optical spectrum in VASP, 4 runs (97 to 100 atoms): 633 to 1,777 s each on 16 vCPUs (AMD EPYC).", "r²SCAN+rVV10 elastic constants in VASP, with no result: 2,130 s on 16 vCPUs (AMD EPYC)."]}